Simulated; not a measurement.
{"formula": "Sr3Al2TiO8", "space_group": "P-3m1", "property": "electric field gradients and quadrupole couplings", "method": {"name": "r²SCAN", "program": "dft", "known_error": "In our tests on 74 crystals, 83 quadrupole couplings of various elements lay typically 10% from the measured ones, and within 25% four times in five, though small ones can be far off."}, "notes": ["The gradients are for atoms at rest. Vzz is the tensor's principal value of largest size. A coupling is the size of eQVzz/h, for the isotope's tabulated quadrupole moment Q (Stone, IAEA, INDC(NDS)-0833, 2021). A site's number counts its element's sites in the structure's order.", "The remaining notes are on the crystal's structure and ground state.", "The gap in r²SCAN is typically 20 to 30% too narrow, by our tests."], "structure": {"cell": {"a": 5.484, "c": 7.001}, "sites": [["Sr", "1a", 0, 0, 0], ["Sr", "2d", "1/3", "2/3", 0.3465], ["Al", "2d", "1/3", "2/3", 0.7816], ["Ti", "1b", 0, 0, 0.5], ["O", "2d", "1/3", "2/3", 0.0226], ["O", "6i", 0.1656, 0.8344, 0.6677]], "relaxed_in": "r²SCAN", "starting_structure": "a calculated one from the Alexandria database"}, "values": {"sites": {"Sr1": {"Vzz_1e21_V_per_m2": -4.5, "asymmetry": 0.0, "isotope": "87Sr", "quadrupole_coupling_size_MHz": 33.2, "highest_NQR_line_MHz": 5.53}, "Sr2": {"Vzz_1e21_V_per_m2": -8.16, "asymmetry": 0.0, "isotope": "87Sr", "quadrupole_coupling_size_MHz": 60.2, "highest_NQR_line_MHz": 10.0}, "Al": {"Vzz_1e21_V_per_m2": -3.88, "asymmetry": 0.0, "Vzz_axis": "along c (towards a neighbouring O)", "isotope": "27Al", "quadrupole_coupling_size_MHz": 13.7, "highest_NQR_line_MHz": 4.12}, "Ti": {"Vzz_1e21_V_per_m2": -1.21, "asymmetry": 0.0, "isotope": "49Ti", "quadrupole_coupling_size_MHz": 7.21, "highest_NQR_line_MHz": 1.54}, "O1": {"Vzz_1e21_V_per_m2": -0.28, "asymmetry": 0.0, "isotope": "17O", "quadrupole_coupling_size_MHz": 0.17, "highest_NQR_line_MHz": 0.051}, "O2": {"Vzz_1e21_V_per_m2": 2.72, "asymmetry": 0.11, "isotope": "17O", "quadrupole_coupling_size_MHz": 1.68, "highest_NQR_line_MHz": 0.503}}}, "ground_state": {"method": "r²SCAN", "program": "dft", "energy_above_hull_meV_per_atom": 82, "magnetic_order": "none"}, "notes_on_the_results": {"notes": ["By Löwdin's projections, Al's p orbital along the axis of Vzz holds 0.45 electrons, and the two across it 0.43 each on average. These counts move charge from anions to cations, so they compare only between sites with like neighbours, and to about 0.03 electron. In our tests an imbalance of under 0.2 electron followed the gradient poorly."]}, "run_times": {"this_property": ["r²SCAN single point with electric field gradients (14 atoms, 288 k-points): 10 s on 4 vCPUs (AMD EPYC).", "r²SCAN single point (14 atoms, 288 k-points): 14 s on 4 vCPUs (AMD EPYC).", "Together these used 96 vCPU-seconds."]}}